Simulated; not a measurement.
{"material": "monolayer Sb₂Te₃ on ZrC(100)", "family": "contacts to monolayer semiconductors", "design": {"channel": "Sb2Te3", "contact": "ZrC", "face": null}, "system": "monolayer Sb₂Te₃ on ZrC(100)", "channel": "Sb₂Te₃", "contact": "ZrC", "contact_structure": "rock salt", "contact_face": "(100)", "method": "One unstrained sheet on a slab of the contact, relaxed in r²SCAN+rVV10 by our DFT code, with 0.1 eV of Gaussian smearing, from a structure that the learned potential PET-MAD had chosen and relaxed. The free sheet's HSE06 band edges, with spin–orbit shifts from r²SCAN in VASP, are placed by the electrostatic potential at the sheet's innermost atoms. The values are the cells' weighted mean.", "check_against_measurements": {"summary": "Against published spectra of 18 monolayers on clean conductors (such as those of Bruix et al.), hole barriers were 0.20 eV off (root mean square, and 0.64 at worst), and the change from one channel to another 0.13 eV off, while three monolayer transistors' electron barriers (Xing et al. and Liu et al.) were 0.16 to 0.63 eV under the calculated ones. The change from one contact to another is much less sure: in those spectra it was 0.23 eV off, no better than predicting no change (0.20), and in devices, mostly of thicker flakes that were calculated as one sheet, it was 0.34 eV off against 0.42, a gain that rests on one laboratory's series, with only 5 of 14 large calculated changes measured at half their size or more. One more measured contact gave no result, as its relaxation didn't settle. A later comparison, with one spectrum each of MoSSe, WSSe, PtTe₂, phosphorene, arsenene and PbI₂ (such as that of Sakano et al.), was worse: their hole barriers were 0.38 eV off (0.73 for phosphorene), and a change of channel 0.41 eV, against 0.73 for predicting none. Beyond those, only the dichalcogenides of Mo and W, PtSe₂, InSe and GaSe were compared. The other properties, the metallic compounds and most of the other contacts weren't.", "properties": {"electron barrier": {"bar": "missed, with an error of 0.23 eV in a change of contact in spectra, against 0.20 for predicting no change, though it met the bar in devices and, over all the spectra, for a change of channel", "least_change_taken_as_resolved": "0.45 eV"}, "hole barrier": {"bar": "missed, with an error of 0.23 eV in a change of contact in spectra, against 0.20 for predicting no change, though it met the bar in devices and, over all the spectra, for a change of channel", "least_change_taken_as_resolved": "0.45 eV"}}, "failed": {"a barrier's change between two contacts, against spectra": "an error in a change of 0.23 eV, against a bar of 0.40 and 0.20 for predicting no change, though it beat that against devices"}}, "limits": "This is an ideal, clean and static contact to an undoped sheet, unlike a metal that is evaporated straight onto one. The free sheet's edges are moved rigidly, which leaves out the contact's screening of the gap and the mixing of their states. Barriers read from transistors can be far lower. Only pure Fe, Co and Ni have spin, and no charge density wave is looked for, though a contact's free top layer can relax into one. The sheet can shift one thin slab's work function by up to about 0.3 eV.", "caution": "Some of these results are doubtful; see the notes after them.", "definitions": "The electron barrier is the sheet's conduction edge less the Fermi level, and the hole barrier the Fermi level less its valence edge. The spacing is between the two facing planes of atoms. The work of separation parts the two without letting either relax.", "free_sheet": {"structure": "quintuple layer", "lattice_A": [4.263, 4.263], "ionisation_energy_eV": 5.16, "electron_affinity_eV": 4.426}, "values": {"electron_barrier_eV": -0.236, "hole_barrier_eV": 0.97, "work_function_of_slab_underside_eV": 3.989, "vacuum_level_change_on_adding_sheet_eV": 0.27, "rigid_work_of_separation_J_per_m2": 0.595, "spacing_between_outer_planes_A": 3.012}, "cells": [{"contact_thickness": "4 planes", "contact_strains": [0.0053, -0.0267], "area_A2": 173.15, "weight": 0.5, "values": {"electron_barrier_eV": -0.299, "hole_barrier_eV": 1.033, "work_function_of_slab_underside_eV": 3.919, "vacuum_level_change_on_adding_sheet_eV": 0.279, "rigid_work_of_separation_J_per_m2": 0.598, "spacing_between_outer_planes_A": 3.009}, "largest_force_eV_per_A": 0.031, "structure_from_learned_potential": {"cell_A": [[0.0, 7.384, 0.0], [-23.448, -3.692, 0.0], [0.0, 0.0, 31.664]], "symbols": ["Sb", "Sb", "Te", "Te", "Te", "Sb", "Sb", "Te", "Te", "Te", "Sb", "Sb", "Te", "Te", "Te", "Sb", "Sb", "Te", "Te", "Te", "Sb", "Sb", "Te", "Te", "Te", "Sb", "Sb", "Te", "Te", "Te", "Sb", "Sb", "Te", "Te", "Te", "Sb", "Sb", "Te", "Te", "Te", "Sb", "Sb", "Te", "Te", "Te", "Sb", "Sb", "Te", "Te", "Te", "Sb", "Sb", "Te", "Te", "Te", "Zr", "Zr", "Zr", "Zr", "Zr", "Zr", "Zr", "Zr", "Zr", "Zr", "Zr", "Zr", "Zr", "Zr", "Zr", "Zr", "C", "C", "C", "C", "C", "C", "C", "C", "C", "C", "C", "C", "C", "C", "C", "C", "Zr", "Zr", "Zr", "Zr", "Zr", "Zr", "Zr", "Zr", "Zr", "Zr", "Zr", "Zr", "Zr", "Zr", "Zr", "Zr", "C", "C", "C", "C", "C", "C", "C", "C", "C", "C", "C", "C", "C", "C", "C", "C", "Zr", "Zr", "Zr", "Zr", "Zr", "Zr", "Zr", "Zr", "Zr", "Zr", "Zr", "Zr", "Zr", "Zr", "Zr", "Zr", "C", "C", "C", "C", "C", "C", "C", "C", "C", "C", "C", "C", "C", "C", "C", "C", "Zr", "Zr", "Zr", "Zr", "Zr", "Zr", "Zr", "Zr", "Zr", "Zr", "Zr", "Zr", "Zr", "Zr", "Zr", "Zr", "C", "C", "C", "C", "C", "C", "C", "C", "C", "C", "C", "C", "C", "C", "C", "C"], "positions_A": [[-30.418, 3.058, 18.801], [-30.347, 5.529, 22.779], [-28.238, 4.24, 20.753], [-30.285, 2.995, 24.531], [-30.453, 5.371, 17.044], [-26.011, 3.22, 18.73], [-26.167, 5.583, 22.774], [-23.988, 4.466, 20.57], [-26.096, 3.179, 24.471], [-26.162, 5.682, 16.955], [-28.21, 6.822, 18.74], [-28.281, 9.259, 22.776], [-26.076, 8.058, 20.573], [-28.218, 6.726, 24.505], [-28.339, 9.145, 17.001], [-21.774, 3.213, 18.798], [-21.785, 5.646, 22.796], [-19.615, 4.355, 20.872], [-21.896, 3.148, 24.498], [-21.616, 5.604, 17.046], [-23.927, 6.933, 18.807], [-23.962, 9.317, 22.802], [-21.848, 8.056, 20.713], [-24.01, 6.899, 24.43], [-23.79, 9.531, 16.972], [-17.532, 3.014, 18.928], [-17.527, 5.503, 22.883], [-15.414, 4.327, 20.962], [-17.653, 3.106, 24.594], [-17.483, 5.576, 17.148], [-19.616, 6.756, 18.832], [-19.682, 9.281, 22.876], [-17.506, 8.056, 20.884], [-19.788, 6.806, 24.559], [-19.601, 9.255, 17.167], [-13.33, 2.965, 18.884], [-13.268, 5.488, 22.943], [-11.156, 4.227, 20.883], [-13.242, 3.015, 24.664], [-13.342, 5.396, 17.186], [-15.448, 6.724, 18.92], [-15.355, 9.171, 22.892], [-13.301, 7.962, 21.022], [-15.385, 6.743, 24.635], [-15.389, 9.175, 17.122], [-9.095, 2.962, 18.894], [-9.023, 5.448, 22.87], [-6.927, 4.235, 20.875], [-8.948, 3.047, 24.576], [-9.204, 5.51, 17.1], [-11.202, 6.604, 18.907], [-11.173, 9.145, 22.942], [-9.065, 7.953, 20.804], [-11.104, 6.726, 24.647], [-11.257, 9.136, 17.206], [-2.931, 5.992, 14.015], [-1.468, 2.993, 14.027], [-0.007, -0.01, 14.042], [-5.859, 4.624, 14.045], [-4.392, 1.618, 14.035], [-8.786, 3.238, 14.014], [-7.322, 0.246, 14.046], [-13.188, 4.852, 14.061], [-11.718, 1.851, 14.063], [-10.25, -1.151, 14.054], [-16.12, 3.46, 14.033], [-14.654, 0.465, 14.042], [-19.054, 2.071, 14.061], [-17.587, -0.928, 14.056], [-21.987, 0.686, 14.017], [-20.523, -2.313, 14.055], [-22.746, -1.499, 14.018], [-21.263, 2.882, 14.026], [-19.788, -0.129, 14.03], [-2.181, 0.768, 13.998], [-0.751, 5.16, 13.99], [-5.129, -0.536, 14.012], [-3.659, 3.811, 13.996], [-9.509, 1.041, 14.028], [-8.028, 5.43, 14.018], [-6.573, 2.459, 14.002], [-12.447, -0.333, 14.038], [-10.984, 4.046, 14.032], [-15.385, -1.727, 14.031], [-13.907, 2.664, 14.032], [-18.328, 4.252, 14.038], [-16.867, 1.262, 14.03], [-2.198, 0.808, 11.715], [-0.733, 5.192, 11.715], [-22.716, -1.5, 11.715], [-5.129, -0.577, 11.715], [-3.664, 3.808, 11.715], [-8.06, 5.423, 11.715], [-6.595, 2.423, 11.715], [-12.457, -0.346, 11.715], [-10.991, 4.038, 11.715], [-9.526, 1.038, 11.715], [-15.388, -1.731, 11.715], [-13.922, 2.654, 11.715], [-18.319, 4.269, 11.715], [-16.853, 1.269, 11.715], [-21.25, 2.884, 11.715], [-19.784, -0.115, 11.715], [-21.983, 0.692, 11.744], [-20.517, -2.308, 11.744], [-19.052, 2.077, 11.744], [-1.466, 3.0, 11.744], [-23.448, -3.692, 11.744], [-4.396, 1.615, 11.744], [-2.931, 6.0, 11.744], [-8.793, 3.231, 11.744], [-7.328, 0.231, 11.744], [-5.862, 4.615, 11.744], [-11.724, 1.846, 11.744], [-10.259, -1.154, 11.744], [-14.655, 0.462, 11.744], [-13.19, 4.846, 11.744], [-17.586, -0.923, 11.744], [-16.121, 3.461, 11.744], [-1.466, 3.0, 9.382], [0.0, 0.0, 9.382], [-21.983, 0.692, 9.382], [-4.396, 1.615, 9.382], [-2.931, 6.0, 9.382], [-7.328, 0.231, 9.382], [-5.862, 4.615, 9.382], [-11.724, 1.846, 9.382], [-10.259, -1.154, 9.382], [-8.793, 3.231, 9.382], [-14.655, 0.462, 9.382], [-13.19, 4.846, 9.382], [-17.586, -0.923, 9.382], [-16.121, 3.461, 9.382], [-20.517, -2.308, 9.382], [-19.052, 2.077, 9.382], [-21.25, 2.884, 9.34], [-19.784, -0.115, 9.34], [-18.319, 4.269, 9.34], [-0.733, 5.192, 9.34], [-22.716, -1.5, 9.34], [-3.664, 3.808, 9.34], [-2.198, 0.808, 9.34], [-8.06, 5.423, 9.34], [-6.595, 2.423, 9.34], [-5.129, -0.577, 9.34], [-10.991, 4.038, 9.34], [-9.526, 1.038, 9.34], [-13.922, 2.654, 9.34], [-12.457, -0.346, 9.34], [-16.853, 1.269, 9.34], [-15.388, -1.731, 9.34], [-0.733, 5.192, 7.072], [-22.716, -1.5, 7.072], [-21.25, 2.884, 7.072], [-3.664, 3.808, 7.072], [-2.198, 0.808, 7.072], [-6.595, 2.423, 7.072], [-5.129, -0.577, 7.072], [-10.991, 4.038, 7.072], [-9.526, 1.038, 7.072], [-8.06, 5.423, 7.072], [-13.922, 2.654, 7.072], [-12.457, -0.346, 7.072], [-16.853, 1.269, 7.072], [-15.388, -1.731, 7.072], [-19.784, -0.115, 7.072], [-18.319, 4.269, 7.072], [-20.517, -2.308, 7.0], [-19.052, 2.077, 7.0], [-17.586, -0.923, 7.0], [0.0, 0.0, 7.0], [-21.983, 0.692, 7.0], [-2.931, 6.0, 7.0], [-1.466, 3.0, 7.0], [-7.328, 0.231, 7.0], [-5.862, 4.615, 7.0], [-4.396, 1.615, 7.0], [-10.259, -1.154, 7.0], [-8.793, 3.231, 7.0], [-13.19, 4.846, 7.0], [-11.724, 1.846, 7.0], [-16.121, 3.461, 7.0], [-14.655, 0.462, 7.0]]}, "structure_after_dft": {"cell_A": [[0.0, 7.384, 0.0], [-23.448, -3.692, 0.0], [0.0, 0.0, 31.664]], "symbols": ["Sb", "Sb", "Te", "Te", "Te", "Sb", "Sb", "Te", "Te", "Te", "Sb", "Sb", "Te", "Te", "Te", "Sb", "Sb", "Te", "Te", "Te", "Sb", "Sb", "Te", "Te", "Te", "Sb", "Sb", "Te", "Te", "Te", "Sb", "Sb", "Te", "Te", "Te", "Sb", "Sb", "Te", "Te", "Te", "Sb", "Sb", "Te", "Te", "Te", "Sb", "Sb", "Te", "Te", "Te", "Sb", "Sb", "Te", "Te", "Te", "Zr", "Zr", "Zr", "Zr", "Zr", "Zr", "Zr", "Zr", "Zr", "Zr", "Zr", "Zr", "Zr", "Zr", "Zr", "Zr", "C", "C", "C", "C", "C", "C", "C", "C", "C", "C", "C", "C", "C", "C", "C", "C", "Zr", "Zr", "Zr", "Zr", "Zr", "Zr", "Zr", "Zr", "Zr", "Zr", "Zr", "Zr", "Zr", "Zr", "Zr", "Zr", "C", "C", "C", "C", "C", "C", "C", "C", "C", "C", "C", "C", "C", "C", "C", "C", "Zr", "Zr", "Zr", "Zr", "Zr", "Zr", "Zr", "Zr", "Zr", "Zr", "Zr", "Zr", "Zr", "Zr", "Zr", "Zr", "C", "C", "C", "C", "C", "C", "C", "C", "C", "C", "C", "C", "C", "C", "C", "C", "Zr", "Zr", "Zr", "Zr", "Zr", "Zr", "Zr", "Zr", "Zr", "Zr", "Zr", "Zr", "Zr", "Zr", "Zr", "Zr", "C", "C", "C", "C", "C", "C", "C", "C", "C", "C", "C", "C", "C", "C", "C", "C"], "positions_A": [[-30.422, 3.118, 18.752], [-30.344, 5.567, 22.734], [-28.254, 4.285, 20.762], [-30.312, 3.036, 24.493], [-30.434, 5.459, 16.976], [-25.983, 3.242, 18.71], [-26.176, 5.588, 22.734], [-23.978, 4.418, 20.594], [-26.09, 3.164, 24.412], [-26.145, 5.678, 16.963], [-28.199, 6.874, 18.697], [-28.312, 9.308, 22.745], [-26.099, 8.066, 20.602], [-28.212, 6.747, 24.441], [-28.334, 9.209, 16.961], [-21.807, 3.188, 18.717], [-21.784, 5.662, 22.754], [-19.637, 4.324, 20.837], [-21.885, 3.125, 24.448], [-21.662, 5.579, 17.008], [-23.971, 6.928, 18.897], [-23.955, 9.296, 22.782], [-21.823, 8.043, 20.755], [-24.002, 6.864, 24.398], [-23.851, 9.459, 16.885], [-17.548, 2.961, 18.947], [-17.521, 5.458, 22.851], [-15.414, 4.306, 20.951], [-17.638, 3.1, 24.574], [-17.495, 5.545, 17.13], [-19.631, 6.717, 18.789], [-19.683, 9.278, 22.863], [-17.518, 8.02, 20.854], [-19.771, 6.807, 24.507], [-19.618, 9.22, 17.15], [-13.328, 2.96, 18.849], [-13.279, 5.481, 22.915], [-11.166, 4.24, 20.882], [-13.261, 3.007, 24.621], [-13.325, 5.393, 17.186], [-15.466, 6.711, 18.887], [-15.351, 9.144, 22.857], [-13.301, 7.954, 21.012], [-15.423, 6.721, 24.599], [-15.383, 9.166, 17.096], [-9.095, 2.95, 18.873], [-9.031, 5.452, 22.859], [-6.94, 4.278, 20.846], [-8.97, 3.067, 24.554], [-9.166, 5.542, 17.069], [-11.176, 6.59, 18.904], [-11.175, 9.146, 22.931], [-9.064, 7.975, 20.791], [-11.114, 6.737, 24.615], [-11.255, 9.129, 17.192], [-2.934, 5.996, 14.026], [-1.468, 2.995, 14.029], [-0.005, -0.004, 14.043], [-5.858, 4.622, 14.049], [-4.39, 1.618, 14.039], [-8.792, 3.236, 14.027], [-7.325, 0.243, 14.045], [-13.188, 4.852, 14.054], [-11.716, 1.851, 14.055], [-10.252, -1.152, 14.057], [-16.12, 3.458, 14.04], [-14.654, 0.467, 14.046], [-19.056, 2.071, 14.051], [-17.585, -0.928, 14.055], [-21.984, 0.687, 14.024], [-20.52, -2.312, 14.057], [-22.747, -1.502, 14.041], [-21.265, 2.876, 14.053], [-19.796, -0.131, 14.059], [-2.19, 0.773, 14.036], [-0.751, 5.156, 14.03], [-5.127, -0.539, 14.046], [-3.66, 3.81, 14.04], [-9.514, 1.045, 14.054], [-8.034, 5.429, 14.052], [-6.578, 2.456, 14.042], [-12.449, -0.337, 14.066], [-10.98, 4.045, 14.058], [-15.39, -1.729, 14.059], [-13.916, 2.662, 14.058], [-18.329, 4.25, 14.059], [-16.866, 1.261, 14.051], [-2.198, 0.808, 11.726], [-0.733, 5.192, 11.726], [-22.716, -1.5, 11.726], [-5.129, -0.577, 11.726], [-3.664, 3.808, 11.726], [-8.06, 5.423, 11.726], [-6.595, 2.423, 11.726], [-12.457, -0.346, 11.726], [-10.991, 4.038, 11.726], [-9.526, 1.038, 11.726], [-15.388, -1.731, 11.726], [-13.922, 2.654, 11.726], [-18.319, 4.269, 11.726], [-16.853, 1.269, 11.726], [-21.25, 2.884, 11.726], [-19.784, -0.115, 11.726], [-21.983, 0.692, 11.745], [-20.517, -2.308, 11.745], [-19.052, 2.077, 11.745], [-1.466, 3.0, 11.745], [-23.448, -3.692, 11.745], [-4.396, 1.615, 11.745], [-2.931, 6.0, 11.745], [-8.793, 3.231, 11.745], [-7.328, 0.231, 11.745], [-5.862, 4.615, 11.745], [-11.724, 1.846, 11.745], [-10.259, -1.154, 11.745], [-14.655, 0.462, 11.745], [-13.19, 4.846, 11.745], [-17.586, -0.923, 11.745], [-16.121, 3.461, 11.745], [-1.466, 3.0, 9.388], [0.0, 0.0, 9.388], [-21.983, 0.692, 9.388], [-4.396, 1.615, 9.388], [-2.931, 6.0, 9.388], [-7.328, 0.231, 9.388], [-5.862, 4.615, 9.388], [-11.724, 1.846, 9.388], [-10.259, -1.154, 9.388], [-8.793, 3.231, 9.388], [-14.655, 0.462, 9.388], [-13.19, 4.846, 9.388], [-17.586, -0.923, 9.388], [-16.121, 3.461, 9.388], [-20.517, -2.308, 9.388], [-19.052, 2.077, 9.388], [-21.25, 2.884, 9.357], [-19.784, -0.115, 9.357], [-18.319, 4.269, 9.357], [-0.733, 5.192, 9.357], [-22.716, -1.5, 9.357], [-3.664, 3.808, 9.357], [-2.198, 0.808, 9.357], [-8.06, 5.423, 9.357], [-6.595, 2.423, 9.357], [-5.129, -0.577, 9.357], [-10.991, 4.038, 9.357], [-9.526, 1.038, 9.357], [-13.922, 2.654, 9.357], [-12.457, -0.346, 9.357], [-16.853, 1.269, 9.357], [-15.388, -1.731, 9.357], [-0.733, 5.192, 7.088], [-22.716, -1.5, 7.088], [-21.25, 2.884, 7.088], [-3.664, 3.808, 7.088], [-2.198, 0.808, 7.088], [-6.595, 2.423, 7.088], [-5.129, -0.577, 7.088], [-10.991, 4.038, 7.088], [-9.526, 1.038, 7.088], [-8.06, 5.423, 7.088], [-13.922, 2.654, 7.088], [-12.457, -0.346, 7.088], [-16.853, 1.269, 7.088], [-15.388, -1.731, 7.088], [-19.784, -0.115, 7.088], [-18.319, 4.269, 7.088], [-20.517, -2.308, 7.035], [-19.052, 2.077, 7.035], [-17.586, -0.923, 7.035], [0.0, 0.0, 7.035], [-21.983, 0.692, 7.035], [-2.931, 6.0, 7.035], [-1.466, 3.0, 7.035], [-7.328, 0.231, 7.035], [-5.862, 4.615, 7.035], [-4.396, 1.615, 7.035], [-10.259, -1.154, 7.035], [-8.793, 3.231, 7.035], [-13.19, 4.846, 7.035], [-11.724, 1.846, 7.035], [-16.121, 3.461, 7.035], [-14.655, 0.462, 7.035]]}}, {"contact_thickness": "5 planes", "contact_strains": [0.0053, -0.0267], "area_A2": 173.15, "weight": 0.5, "values": {"electron_barrier_eV": -0.174, "hole_barrier_eV": 0.908, "work_function_of_slab_underside_eV": 4.059, "vacuum_level_change_on_adding_sheet_eV": 0.262, "rigid_work_of_separation_J_per_m2": 0.591, "spacing_between_outer_planes_A": 3.015}, "largest_force_eV_per_A": 0.021, "structure_from_learned_potential": {"cell_A": [[0.0, 7.384, 0.0], [-23.448, -3.692, 0.0], [0.0, 0.0, 34.037]], "symbols": ["Sb", "Sb", "Te", "Te", "Te", "Sb", "Sb", "Te", "Te", "Te", "Sb", "Sb", "Te", "Te", "Te", "Sb", "Sb", "Te", "Te", "Te", "Sb", "Sb", "Te", "Te", "Te", "Sb", "Sb", "Te", "Te", "Te", "Sb", "Sb", "Te", "Te", "Te", "Sb", "Sb", "Te", "Te", "Te", "Sb", "Sb", "Te", "Te", "Te", "Sb", "Sb", "Te", "Te", "Te", "Sb", "Sb", "Te", "Te", "Te", "Zr", "Zr", "Zr", "Zr", "Zr", "Zr", "Zr", "Zr", "Zr", "Zr", "Zr", "Zr", "Zr", "Zr", "Zr", "Zr", "C", "C", "C", "C", "C", "C", "C", "C", "C", "C", "C", "C", "C", "C", "C", "C", "Zr", "Zr", "Zr", "Zr", "Zr", "Zr", "Zr", "Zr", "Zr", "Zr", "Zr", "Zr", "Zr", "Zr", "Zr", "Zr", "C", "C", "C", "C", "C", "C", "C", "C", "C", "C", "C", "C", "C", "C", "C", "C", "Zr", "Zr", "Zr", "Zr", "Zr", "Zr", "Zr", "Zr", "Zr", "Zr", "Zr", "Zr", "Zr", "Zr", "Zr", "Zr", "C", "C", "C", "C", "C", "C", "C", "C", "C", "C", "C", "C", "C", "C", "C", "C", "Zr", "Zr", "Zr", "Zr", "Zr", "Zr", "Zr", "Zr", "Zr", "Zr", "Zr", "Zr", "Zr", "Zr", "Zr", "Zr", "C", "C", "C", "C", "C", "C", "C", "C", "C", "C", "C", "C", "C", "C", "C", "C", "Zr", "Zr", "Zr", "Zr", "Zr", "Zr", "Zr", "Zr", "Zr", "Zr", "Zr", "Zr", "Zr", "Zr", "Zr", "Zr", "C", "C", "C", "C", "C", "C", "C", "C", "C", "C", "C", "C", "C", "C", "C", "C"], "positions_A": [[-34.139, 4.087, 21.123], [-34.201, 6.526, 25.157], [-31.993, 5.32, 22.952], [-34.138, 3.987, 26.886], [-34.265, 6.406, 19.385], [-29.844, 4.204, 21.181], [-29.891, 6.582, 25.189], [-27.777, 5.323, 23.076], [-29.931, 4.168, 26.815], [-29.728, 6.81, 19.358], [-31.934, 7.88, 21.097], [-32.09, 10.235, 25.152], [-29.908, 9.12, 22.946], [-32.014, 7.828, 26.857], [-32.105, 10.322, 19.326], [-25.533, 4.027, 21.208], [-25.602, 6.548, 25.258], [-23.422, 5.328, 23.264], [-25.708, 4.064, 26.939], [-25.521, 6.517, 19.538], [-27.694, 7.874, 21.18], [-27.71, 10.292, 25.173], [-25.545, 9.003, 23.255], [-27.816, 7.802, 26.878], [-27.52, 10.259, 19.414], [-21.365, 4.003, 21.299], [-21.275, 6.449, 25.268], [-19.218, 5.248, 23.394], [-21.315, 4.032, 27.001], [-21.308, 6.48, 19.489], [-23.447, 7.668, 21.292], [-23.457, 10.165, 25.257], [-21.338, 9.001, 23.317], [-23.577, 7.758, 26.969], [-23.398, 10.232, 19.529], [-17.121, 3.885, 21.284], [-17.09, 6.43, 25.324], [-14.986, 5.229, 23.188], [-17.034, 4.005, 27.023], [-17.175, 6.409, 19.582], [-19.251, 7.639, 21.256], [-19.184, 10.155, 25.307], [-17.078, 8.893, 23.272], [-19.163, 7.688, 27.037], [-19.253, 10.068, 19.556], [-12.896, 4.021, 21.184], [-12.818, 6.488, 25.157], [-10.716, 5.203, 23.154], [-12.756, 3.96, 26.909], [-12.932, 6.347, 19.428], [-15.013, 7.614, 21.27], [-14.95, 10.105, 25.251], [-12.85, 8.897, 23.257], [-14.873, 7.711, 26.961], [-15.117, 10.168, 19.485], [-2.938, 5.994, 16.427], [-1.469, 2.993, 16.433], [-0.002, -0.006, 16.429], [-5.87, 4.605, 16.414], [-4.402, 1.608, 16.386], [-8.794, 3.223, 16.386], [-7.33, 0.224, 16.397], [-13.185, 4.86, 16.414], [-11.722, 1.855, 16.418], [-10.256, -1.151, 16.41], [-16.113, 3.464, 16.426], [-14.649, 0.47, 16.387], [-19.05, 2.082, 16.432], [-17.581, -0.918, 16.435], [-21.984, 0.69, 16.409], [-20.517, -2.306, 16.41], [-22.729, -1.509, 16.408], [-21.249, 2.886, 16.411], [-19.769, -0.106, 16.411], [-2.202, 0.793, 16.408], [-0.741, 5.173, 16.418], [-5.16, -0.578, 16.395], [-3.679, 3.805, 16.405], [-9.522, 1.046, 16.375], [-8.043, 5.386, 16.377], [-6.61, 2.39, 16.368], [-12.433, -0.313, 16.382], [-10.991, 4.08, 16.391], [-15.373, -1.727, 16.406], [-13.892, 2.66, 16.399], [-18.309, 4.282, 16.416], [-16.846, 1.278, 16.412], [-2.198, 0.808, 14.087], [-0.733, 5.192, 14.087], [-22.716, -1.5, 14.087], [-5.129, -0.577, 14.087], [-3.664, 3.808, 14.087], [-8.06, 5.423, 14.087], [-6.595, 2.423, 14.087], [-12.457, -0.346, 14.087], [-10.991, 4.038, 14.087], [-9.526, 1.038, 14.087], [-15.388, -1.731, 14.087], [-13.922, 2.654, 14.087], [-18.319, 4.269, 14.087], [-16.853, 1.269, 14.087], [-21.25, 2.884, 14.087], [-19.784, -0.115, 14.087], [-21.983, 0.692, 14.119], [-20.517, -2.308, 14.119], [-19.052, 2.077, 14.119], [-1.466, 3.0, 14.119], [-23.448, -3.692, 14.119], [-4.396, 1.615, 14.119], [-2.931, 6.0, 14.119], [-8.793, 3.231, 14.119], [-7.328, 0.231, 14.119], [-5.862, 4.615, 14.119], [-11.724, 1.846, 14.119], [-10.259, -1.154, 14.119], [-14.655, 0.462, 14.119], [-13.19, 4.846, 14.119], [-17.586, -0.923, 14.119], [-16.121, 3.461, 14.119], [-1.466, 3.0, 11.731], [0.0, 0.0, 11.731], [-21.983, 0.692, 11.731], [-4.396, 1.615, 11.731], [-2.931, 6.0, 11.731], [-7.328, 0.231, 11.731], [-5.862, 4.615, 11.731], [-11.724, 1.846, 11.731], [-10.259, -1.154, 11.731], [-8.793, 3.231, 11.731], [-14.655, 0.462, 11.731], [-13.19, 4.846, 11.731], [-17.586, -0.923, 11.731], [-16.121, 3.461, 11.731], [-20.517, -2.308, 11.731], [-19.052, 2.077, 11.731], [-21.25, 2.884, 11.723], [-19.784, -0.115, 11.723], [-18.319, 4.269, 11.723], [-0.733, 5.192, 11.723], [-22.716, -1.5, 11.723], [-3.664, 3.808, 11.723], [-2.198, 0.808, 11.723], [-8.06, 5.423, 11.723], [-6.595, 2.423, 11.723], [-5.129, -0.577, 11.723], [-10.991, 4.038, 11.723], [-9.526, 1.038, 11.723], [-13.922, 2.654, 11.723], [-12.457, -0.346, 11.723], [-16.853, 1.269, 11.723], [-15.388, -1.731, 11.723], [-0.733, 5.192, 9.389], [-22.716, -1.5, 9.389], [-21.25, 2.884, 9.389], [-3.664, 3.808, 9.389], [-2.198, 0.808, 9.389], [-6.595, 2.423, 9.389], [-5.129, -0.577, 9.389], [-10.991, 4.038, 9.389], [-9.526, 1.038, 9.389], [-8.06, 5.423, 9.389], [-13.922, 2.654, 9.389], [-12.457, -0.346, 9.389], [-16.853, 1.269, 9.389], [-15.388, -1.731, 9.389], [-19.784, -0.115, 9.389], [-18.319, 4.269, 9.389], [-20.517, -2.308, 9.351], [-19.052, 2.077, 9.351], [-17.586, -0.923, 9.351], [0.0, 0.0, 9.351], [-21.983, 0.692, 9.351], [-2.931, 6.0, 9.351], [-1.466, 3.0, 9.351], [-7.328, 0.231, 9.351], [-5.862, 4.615, 9.351], [-4.396, 1.615, 9.351], [-10.259, -1.154, 9.351], [-8.793, 3.231, 9.351], [-13.19, 4.846, 9.351], [-11.724, 1.846, 9.351], [-16.121, 3.461, 9.351], [-14.655, 0.462, 9.351], [-23.448, -3.692, 7.08], [-21.983, 0.692, 7.08], [-20.517, -2.308, 7.08], [-2.931, 6.0, 7.08], [-1.466, 3.0, 7.08], [-5.862, 4.615, 7.08], [-4.396, 1.615, 7.08], [-10.259, -1.154, 7.08], [-8.793, 3.231, 7.08], [-7.328, 0.231, 7.08], [-13.19, 4.846, 7.08], [-11.724, 1.846, 7.08], [-16.121, 3.461, 7.08], [-14.655, 0.462, 7.08], [-19.052, 2.077, 7.08], [-17.586, -0.923, 7.08], [-19.784, -0.115, 7.0], [-18.319, 4.269, 7.0], [-16.853, 1.269, 7.0], [-22.716, -1.5, 7.0], [-21.25, 2.884, 7.0], [-2.198, 0.808, 7.0], [-0.733, 5.192, 7.0], [-6.595, 2.423, 7.0], [-5.129, -0.577, 7.0], [-3.664, 3.808, 7.0], [-9.526, 1.038, 7.0], [-8.06, 5.423, 7.0], [-12.457, -0.346, 7.0], [-10.991, 4.038, 7.0], [-15.388, -1.731, 7.0], [-13.922, 2.654, 7.0]]}, "structure_after_dft": {"cell_A": [[0.0, 7.384, 0.0], [-23.448, -3.692, 0.0], [0.0, 0.0, 34.037]], "symbols": ["Sb", "Sb", "Te", "Te", "Te", "Sb", "Sb", "Te", "Te", "Te", "Sb", "Sb", "Te", "Te", "Te", "Sb", "Sb", "Te", "Te", "Te", "Sb", "Sb", "Te", "Te", "Te", "Sb", "Sb", "Te", "Te", "Te", "Sb", "Sb", "Te", "Te", "Te", "Sb", "Sb", "Te", "Te", "Te", "Sb", "Sb", "Te", "Te", "Te", "Sb", "Sb", "Te", "Te", "Te", "Sb", "Sb", "Te", "Te", "Te", "Zr", "Zr", "Zr", "Zr", "Zr", "Zr", "Zr", "Zr", "Zr", "Zr", "Zr", "Zr", "Zr", "Zr", "Zr", "Zr", "C", "C", "C", "C", "C", "C", "C", "C", "C", "C", "C", "C", "C", "C", "C", "C", "Zr", "Zr", "Zr", "Zr", "Zr", "Zr", "Zr", "Zr", "Zr", "Zr", "Zr", "Zr", "Zr", "Zr", "Zr", "Zr", "C", "C", "C", "C", "C", "C", "C", "C", "C", "C", "C", "C", "C", "C", "C", "C", "Zr", "Zr", "Zr", "Zr", "Zr", "Zr", "Zr", "Zr", "Zr", "Zr", "Zr", "Zr", "Zr", "Zr", "Zr", "Zr", "C", "C", "C", "C", "C", "C", "C", "C", "C", "C", "C", "C", "C", "C", "C", "C", "Zr", "Zr", "Zr", "Zr", "Zr", "Zr", "Zr", "Zr", "Zr", "Zr", "Zr", "Zr", "Zr", "Zr", "Zr", "Zr", "C", "C", "C", "C", "C", "C", "C", "C", "C", "C", "C", "C", "C", "C", "C", "C", "Zr", "Zr", "Zr", "Zr", "Zr", "Zr", "Zr", "Zr", "Zr", "Zr", "Zr", "Zr", "Zr", "Zr", "Zr", "Zr", "C", "C", "C", "C", "C", "C", "C", "C", "C", "C", "C", "C", "C", "C", "C", "C"], "positions_A": [[-34.131, 4.133, 21.076], [-34.228, 6.578, 25.122], [-32.018, 5.329, 22.984], [-34.131, 4.016, 26.818], [-34.25, 6.472, 19.343], [-29.888, 4.2, 21.278], [-29.882, 6.562, 25.154], [-27.749, 5.316, 23.118], [-29.92, 4.133, 26.771], [-29.784, 6.725, 19.271], [-31.908, 7.892, 21.07], [-32.095, 10.244, 25.107], [-29.899, 9.068, 22.969], [-32.009, 7.812, 26.787], [-32.078, 10.321, 19.337], [-25.555, 3.999, 21.147], [-25.607, 6.562, 25.231], [-23.438, 5.296, 23.217], [-25.69, 4.077, 26.871], [-25.539, 6.494, 19.513], [-27.729, 7.857, 21.091], [-27.705, 10.316, 25.116], [-25.565, 8.982, 23.207], [-27.804, 7.781, 26.816], [-27.579, 10.238, 19.362], [-21.388, 3.986, 21.269], [-21.274, 6.418, 25.224], [-19.22, 5.233, 23.38], [-21.355, 4.008, 26.962], [-21.308, 6.463, 19.458], [-23.461, 7.624, 21.303], [-23.45, 10.13, 25.217], [-21.338, 8.976, 23.3], [-23.561, 7.765, 26.936], [-23.414, 10.204, 19.507], [-17.1, 3.871, 21.269], [-17.097, 6.424, 25.302], [-14.983, 5.245, 23.17], [-17.042, 4.006, 26.984], [-17.171, 6.399, 19.566], [-19.252, 7.63, 21.212], [-19.196, 10.142, 25.272], [-17.092, 8.9, 23.268], [-19.186, 7.669, 26.986], [-19.237, 10.059, 19.549], [-12.899, 4.074, 21.134], [-12.814, 6.522, 25.113], [-10.728, 5.247, 23.148], [-12.782, 4.004, 26.868], [-12.911, 6.436, 19.363], [-15.009, 7.6, 21.257], [-14.957, 10.105, 25.232], [-12.862, 8.938, 23.216], [-14.893, 7.724, 26.93], [-15.082, 10.192, 19.455], [-2.934, 5.995, 16.422], [-1.47, 2.993, 16.416], [0.001, -0.005, 16.418], [-5.867, 4.609, 16.407], [-4.398, 1.61, 16.386], [-8.796, 3.228, 16.39], [-7.33, 0.225, 16.394], [-13.188, 4.858, 16.406], [-11.72, 1.855, 16.413], [-10.252, -1.151, 16.406], [-16.113, 3.463, 16.421], [-14.654, 0.466, 16.392], [-19.05, 2.083, 16.419], [-17.579, -0.918, 16.419], [-21.982, 0.688, 16.407], [-20.516, -2.304, 16.408], [-22.729, -1.51, 16.421], [-21.253, 2.886, 16.429], [-19.778, -0.107, 16.428], [-2.21, 0.794, 16.43], [-0.743, 5.173, 16.431], [-5.161, -0.577, 16.41], [-3.68, 3.802, 16.423], [-9.522, 1.045, 16.411], [-8.052, 5.392, 16.407], [-6.608, 2.389, 16.401], [-12.438, -0.317, 16.414], [-10.988, 4.076, 16.416], [-15.376, -1.726, 16.424], [-13.898, 2.658, 16.423], [-18.312, 4.278, 16.436], [-16.842, 1.275, 16.429], [-2.198, 0.808, 14.09], [-0.733, 5.192, 14.09], [-22.716, -1.5, 14.09], [-5.129, -0.577, 14.09], [-3.664, 3.808, 14.09], [-8.06, 5.423, 14.09], [-6.595, 2.423, 14.09], [-12.457, -0.346, 14.09], [-10.991, 4.038, 14.09], [-9.526, 1.038, 14.09], [-15.388, -1.731, 14.09], [-13.922, 2.654, 14.09], [-18.319, 4.269, 14.09], [-16.853, 1.269, 14.09], [-21.25, 2.884, 14.09], [-19.784, -0.115, 14.09], [-21.983, 0.692, 14.118], [-20.517, -2.308, 14.118], [-19.052, 2.077, 14.118], [-1.466, 3.0, 14.118], [-23.448, -3.692, 14.118], [-4.396, 1.615, 14.118], [-2.931, 6.0, 14.118], [-8.793, 3.231, 14.118], [-7.328, 0.231, 14.118], [-5.862, 4.615, 14.118], [-11.724, 1.846, 14.118], [-10.259, -1.154, 14.118], [-14.655, 0.462, 14.118], [-13.19, 4.846, 14.118], [-17.586, -0.923, 14.118], [-16.121, 3.461, 14.118], [-1.466, 3.0, 11.741], [0.0, 0.0, 11.741], [-21.983, 0.692, 11.741], [-4.396, 1.615, 11.741], [-2.931, 6.0, 11.741], [-7.328, 0.231, 11.741], [-5.862, 4.615, 11.741], [-11.724, 1.846, 11.741], [-10.259, -1.154, 11.741], [-8.793, 3.231, 11.741], [-14.655, 0.462, 11.741], [-13.19, 4.846, 11.741], [-17.586, -0.923, 11.741], [-16.121, 3.461, 11.741], [-20.517, -2.308, 11.741], [-19.052, 2.077, 11.741], [-21.25, 2.884, 11.734], [-19.784, -0.115, 11.734], [-18.319, 4.269, 11.734], [-0.733, 5.192, 11.734], [-22.716, -1.5, 11.734], [-3.664, 3.808, 11.734], [-2.198, 0.808, 11.734], [-8.06, 5.423, 11.734], [-6.595, 2.423, 11.734], [-5.129, -0.577, 11.734], [-10.991, 4.038, 11.734], [-9.526, 1.038, 11.734], [-13.922, 2.654, 11.734], [-12.457, -0.346, 11.734], [-16.853, 1.269, 11.734], [-15.388, -1.731, 11.734], [-0.733, 5.192, 9.392], [-22.716, -1.5, 9.392], [-21.25, 2.884, 9.392], [-3.664, 3.808, 9.392], [-2.198, 0.808, 9.392], [-6.595, 2.423, 9.392], [-5.129, -0.577, 9.392], [-10.991, 4.038, 9.392], [-9.526, 1.038, 9.392], [-8.06, 5.423, 9.392], [-13.922, 2.654, 9.392], [-12.457, -0.346, 9.392], [-16.853, 1.269, 9.392], [-15.388, -1.731, 9.392], [-19.784, -0.115, 9.392], [-18.319, 4.269, 9.392], [-20.517, -2.308, 9.356], [-19.052, 2.077, 9.356], [-17.586, -0.923, 9.356], [0.0, 0.0, 9.356], [-21.983, 0.692, 9.356], [-2.931, 6.0, 9.356], [-1.466, 3.0, 9.356], [-7.328, 0.231, 9.356], [-5.862, 4.615, 9.356], [-4.396, 1.615, 9.356], [-10.259, -1.154, 9.356], [-8.793, 3.231, 9.356], [-13.19, 4.846, 9.356], [-11.724, 1.846, 9.356], [-16.121, 3.461, 9.356], [-14.655, 0.462, 9.356], [-23.448, -3.692, 7.093], [-21.983, 0.692, 7.093], [-20.517, -2.308, 7.093], [-2.931, 6.0, 7.093], [-1.466, 3.0, 7.093], [-5.862, 4.615, 7.093], [-4.396, 1.615, 7.093], [-10.259, -1.154, 7.093], [-8.793, 3.231, 7.093], [-7.328, 0.231, 7.093], [-13.19, 4.846, 7.093], [-11.724, 1.846, 7.093], [-16.121, 3.461, 7.093], [-14.655, 0.462, 7.093], [-19.052, 2.077, 7.093], [-17.586, -0.923, 7.093], [-19.784, -0.115, 7.033], [-18.319, 4.269, 7.033], [-16.853, 1.269, 7.033], [-22.716, -1.5, 7.033], [-21.25, 2.884, 7.033], [-2.198, 0.808, 7.033], [-0.733, 5.192, 7.033], [-6.595, 2.423, 7.033], [-5.129, -0.577, 7.033], [-3.664, 3.808, 7.033], [-9.526, 1.038, 7.033], [-8.06, 5.423, 7.033], [-12.457, -0.346, 7.033], [-10.991, 4.038, 7.033], [-15.388, -1.731, 7.033], [-13.922, 2.654, 7.033]]}}], "notes_on_the_results": {"notes": ["in the slab's own method the sheet's conduction edge lies at +0.00 eV from the Fermi level, so with 0.1 eV of smearing electrons enter that band and hold the Fermi level there; the electron barrier uses HSE06's edge with its spin–orbit shift, which lies at −0.23 eV from that one", "a negative electron barrier means that there is none, and its size is overstated, by up to 0.23 eV, since in the slab's own method, which has no spin–orbit coupling, that band begins to fill so much later"]}, "run_times": ["starting structure from the learned potential PET-MAD, 2 runs (183 to 215 atoms): 116 to 128 s each on 16 vCPUs (AMD EPYC).", "r²SCAN+rVV10 relaxation in our DFT code, 2 runs (183 to 215 atoms): 2,551 to 4,212 s each on 60 vCPUs (AMD EPYC, Intel Xeon).", "r²SCAN+rVV10 single point in our DFT code, 2 runs (183 to 215 atoms): 477 to 1,136 s each on 60 vCPUs (AMD EPYC, Intel Xeon).", "r²SCAN+rVV10 single points on the whole and its two parts in our DFT code, 2 runs (183 to 215 atoms): 908 to 1,289 s each on 60 vCPUs (AMD EPYC, Intel Xeon)."]}